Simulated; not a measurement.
{"formula": "DyPdIn", "space_group": "P-62m", "property": "surface energy and work function", "of": {"face": "(1 1 -2 1)", "terminations": ["2 Pd, with 2 Dy at 0.25 Å beneath it as cut", "PdIn, with Dy at 0.47 Å beneath it as cut"]}, "method": {"name": "r²SCAN on a slab", "program": "our DFT code", "known_error": "In our r²SCAN tests, work functions were 0.2 eV too low on average and up to 0.7 (37 faces of 16 crystals), and five elements' mean surface energies within 21% of measurement; compounds' are untested."}, "notes": ["The surface stress is rough: in our test on one face of a metal, it went from 0.8 to 1.9 N/m with the mesh and the thickness.", "The slab's two sides differ, so its energy and stress are their means, and any pair of numbers is in the order of the terminations.", "The slab is bare and stoichiometric. A learned potential (PET-OMat) chose its cut and starting positions, from which r²SCAN relaxed it, with its middle held. A reconstruction may have been missed, and no other thickness was tried.", "The remaining notes are on the crystal's structure and ground state.", "Dy is calculated as trivalent, with its 4f electrons held in the core, so their moment and levels are left out. Its PAW file is pslibrary's, regenerated with an added f projector that was set by agreement with VASP."], "caution": "The crystal's structure or ground state is in some doubt; see the notes after the results.", "values": {"mean_surface_energy_J_per_m2": 1.15, "work_function_eV": [3.61, 4.06], "mean_tensile_surface_stress_averaged_over_directions_N_per_m": 1.1, "outer_atoms_move_out_from_slab_middle_A": [{"Pd": -0.25}, {"In": 0.04, "Pd": -0.1}]}, "structure": {"cell": {"a": 7.681, "c": 3.797}, "sites": [["Dy", "3f", 0.4079, 0, 0], ["Pd", "1a", 0, 0, 0], ["Pd", "2d", "1/3", "2/3", 0.5], ["In", "3g", 0.7403, 0, 0.5]], "relaxed_in": "r²SCAN", "starting_structure": "a calculated one from the Open Quantum Materials Database", "slab": {"atoms": 36, "thickness_A": 10.8, "surface_cell": {"a": 8.57, "b": 8.57, "gamma": 101.9}}}, "ground_state": {"method": "r²SCAN", "program": "our DFT code", "energy_above_hull_meV_per_atom": 0, "magnetic_order_without_4f_moments": "none"}, "notes_on_the_results": {"notes": ["The cut breaks 12.5 Dy–In (3.18 to 3.34 Å), 9.7 Dy–Pd (3.00 to 3.13 Å) and 7.0 Pd–In (2.75 to 2.88 Å) bonds per nm², for the two new faces together.", "The remaining notes are on the crystal's structure and ground state.", "Learned potentials relaxed some other structures of this formula and put them higher, and DFT didn't calculate them, so one may still be lower."]}, "run_times": {"this_property": ["The learned potential PET-OMat, first guess at the structure, which DFT may not use (9 atoms): 7 s on 4 vCPUs (AMD EPYC).", "The learned potential PET-OMat, screening and relaxations of candidate slabs, 3 runs (at most 112 atoms): from 43 s (1 face) to 2.4 min (10 faces) on 16 vCPUs, summing to 4.0 min.", "Our DFT code, r²SCAN relaxation in a fixed cell, 5 runs (cell with vacuum): from 27 s (18 atoms, 50 k-points, 4 steps) to 86 s (36 atoms, 25 k-points, 5 steps) on 16 vCPUs (AMD EPYC), summing to 4.6 min.", "Our DFT code, r²SCAN single point, 6 runs: from 56 s (27 atoms, 75 k-points, cell with vacuum) to 80 s (36 atoms, 49 k-points, cell with vacuum) on 16 vCPUs (AMD EPYC), summing to 6.8 min.", "Our DFT code, r²SCAN single point, 3 runs (9 atoms): from 2.6 min (1,200 k-points) to 2.7 min (1,176 k-points) on 4 vCPUs (AMD EPYC), summing to 8.1 min.", "Together these used 4.6 vCPU-hours.", "These runs were for 5 cuts of its faces together."]}}